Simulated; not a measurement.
{"formula": "Cu7Ag", "space_group": "P4/mmm", "property": "surface energy and work function", "of": {"face": "(1 0 0)", "termination": "half a plane of Cu, with Cu3Ag at 1.32 Å beneath it as cut"}, "method": {"name": "r²SCAN on a slab", "program": "dft", "known_error": "In our r²SCAN tests, work functions were 0.2 eV too low on average and up to 0.7 (37 faces of 16 crystals), and five elements' mean surface energies within 21% of measurement; compounds' are untested."}, "notes": ["The surface stress is rough: in our test on one face of a metal, it went from 0.8 to 1.9 N/m with the mesh and the thickness.", "The cut leaves half of one plane on each side, and a face that ends in a whole plane can have very different values.", "The cut breaks 51.3 Cu–Cu (2.50 to 2.64 Å), 10.8 Cu–Ag (2.74 Å) and 2.7 Ag–Ag (2.64 Å) bonds per nm², for the two new faces together.", "The slab is bare and stoichiometric. A learned potential (PET-OMat) chose its cut and starting positions, from which r²SCAN relaxed it. A reconstruction may have been missed, and no other thickness was tried."], "values": {"surface_energy_J_per_m2": 1.64, "work_function_eV": 4.42, "tensile_surface_stress_averaged_over_directions_N_per_m": 1.4, "outer_atoms_move_out_from_slab_middle_A": {"Cu": -0.23}}, "structure": {"cell": {"a": 2.639, "c": 14.022}, "sites": [["Cu", "1a", 0, 0, 0], ["Cu", "2g", 0, 0, 0.238], ["Cu", "2h", 0.5, 0.5, 0.119], ["Cu", "2h", 0.5, 0.5, 0.3568], ["Ag", "1b", 0, 0, 0.5]], "relaxed_in": "r²SCAN", "starting_structure": "a calculated one from the Open Quantum Materials Database", "slab": {"atoms": 32, "thickness_A": 10.6, "surface_cell": {"a": 2.64, "b": 14.02, "gamma": 90.0}}}, "ground_state": {"method": "r²SCAN", "program": "dft", "energy_above_hull_meV_per_atom": 50, "magnetic_order": "none"}, "notes_on_the_results": {"notes": ["Another cut of this face gives 1.66 J/m², as the mean of its two sides."]}, "run_times": {"this_property": ["The learned potential PET-OMat, first guess at the structure, which DFT may not use (8 atoms): 9 s on 4 vCPUs (AMD EPYC).", "The learned potential PET-OMat, screening and relaxations of candidate slabs, 3 runs (at most 112 atoms): from 41 s (1 face) to 2.7 min (15 faces) on 16 vCPUs, summing to 4.4 min.", "r²SCAN relaxation in a fixed cell (8 atoms, 196 k-points, cell with vacuum, 4 steps): 23 s on 4 vCPUs (AMD EPYC).", "r²SCAN relaxation in a fixed cell, 4 runs (cell with vacuum, 4 steps): from 37 s (32 atoms, 42 k-points) to 2.0 min (64 atoms, 28 k-points) on 16 vCPUs (AMD EPYC), summing to 4.3 min.", "r²SCAN single point, 4 runs (8 atoms): from 22 s (441 k-points, cell with vacuum) to 76 s (2,100 k-points) on 4 vCPUs (AMD EPYC), summing to 2.8 min.", "r²SCAN single point, 5 runs: from 49 s (32 atoms, 84 k-points, cell with vacuum) to 2.0 min (64 atoms, 42 k-points, cell with vacuum) on 16 vCPUs, summing to 6.0 min.", "Together these used 4.1 vCPU-hours.", "These runs were for 5 cuts of its faces together."]}}